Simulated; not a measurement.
{"property": "migration barrier of a dopant or an impurity", "host": "Al2O3", "host_structure": "corundum", "guest": "Ar", "defect": "interstitial Ar", "charge": 0, "unpaired_electrons": 0, "choice_of_charge": "Only this charge was tried. It needn't be the stable one at a given Fermi level.", "definition": "The highest point of the lowest path that was found on which the guest can travel without end in at least one direction, counted from the defect's lowest form (a form is a relaxed local minimum), at a fixed charge and spin. As for diffusion in equilibrium, the path needn't pass through that form, though a guest that starts there has to get out of it first. The guest may take a host atom's site while that atom stays beside it (within 3.3 Å for the lowest form, unless the path has a lower one, and about 4.7 Å on the way, or 0.3 Å more in the larger cell). It leaves out the energy to form the defect, and any trapping at others.", "method": "Plane-wave PAW DFT in our DFT code, on the host's r²SCAN lattice, with the supercell fixed and all atoms free. Forms were relaxed from many starts and joined by climbing-image elastic bands, in r²SCAN at 420 eV, in 80 sites with one mean-value k-point. The search then went on from its low forms and hops in 270 sites with the Γ point. In all it took 64 relaxations and 83 bands in r²SCAN. r²SCAN's barrier is from single points on the deciding structures, at 520 eV with one mean-value k-point. HSE06's adds to each of those the change from r²SCAN to HSE06 in the 80-site cell, where both relaxed the forms and the bands. HSE06 had no search of its own. The barrier has no spin polarisation. Single points at 420 eV, with the searches' k-points, then tested the lowest form and the highest saddle against r²SCAN's triplet and, if that lay under 2.5 eV above, against a start with opposite spins. Warnings about magnetism can come from those. There is no zero-point, thermal, spin–orbit or added dispersion term.", "known_errors": "Against measured barriers of interstitials, r²SCAN missed 13 in covalent semiconductors, mostly silicon, by 0.11 eV on average (at worst 0.75 too low); 5 of H, Li and He in TiO₂, SnO₂ and In₂O₃ by 0.42 eV on average (at worst 1.15 too low); and 10 loosely measured ones, most in nitrides, by 0.43 eV on average (at worst 1.15 too low). HSE06 did about as well. None was of a halogen or in HfO₂, ZrO₂ or Al₂O₃, and a measured barrier can include trapping or be along a harder direction. The search can miss a lower form or path. A second one, with other random starts and twice the effort, moved 3 of 97 barriers by over 0.1 eV. VASP, on the same structures, came within 0.02 eV of 18 r²SCAN barriers of closed-shell defects in hosts with a gap, on average, and 0.11 at worst.", "doubts": ["Some of these results are doubtful; see the notes after them."], "migration_barrier_eV": {"r2SCAN": 1.22, "HSE06": 1.18}, "r2SCAN_barrier_is_for_travel": "within the (0 0 1) plane", "directions": {"about": "These are r²SCAN's as relaxed, and those by extent count from form A. Directions and planes are in the conventional cell, and stand for their equivalents, which together may span more dimensions than one path does. All but the lowest had a lighter search, and so are upper bounds.", "r2SCAN_barriers_by_extent_of_travel_eV": {"within the (0 0 1) plane": 1.22, "in all three dimensions": 2.59}}, "path": {"about": "Structures and energies here are r²SCAN's as relaxed, before the final single points, and energies count from form A. A letter stands for all of a form's copies by symmetry, and a hop may be taken either way. Up to five of the lowest forms are listed, with those on the path. Other atoms than those named may lie well off their sites.", "forms": {"A": {"r2SCAN_energy_eV": 0.0, "is": "Ar between the sites. Nearest to the guest are 1 Al at 2.11 Å, 6 O at 2.18 to 2.45 Å and 2 Al at 2.36 to 2.53 Å."}, "B": {"r2SCAN_energy_eV": 0.95, "is": "Ar 0.6 Å from a site of Al, with a displaced Al atom 2.1 Å from it. Nearest to the guest are 1 Al at 2.14 Å, 5 O at 2.16 to 2.35 Å, 2 Al at 2.43 Å and 1 O at 2.57 Å."}, "C": {"r2SCAN_energy_eV": 1.0, "is": "Ar 0.9 Å from a site of Al, with a displaced Al atom 2.0 Å from it. Nearest to the guest are 1 Al at 2.00 Å, 1 O at 2.08 Å and 2 O at 2.35 to 2.36 Å."}, "D": {"r2SCAN_energy_eV": 1.08, "is": "Ar between the sites. Nearest to the guest are 7 O at 2.18 to 2.71 Å, 3 Al at 2.19 to 2.49 Å and 1 Al at 2.70 Å."}}, "hops": [{"hop": 1, "between": ["B", "A"], "largest_moves": "Ar by 2.1 Å and Al by 1.6 Å", "r2SCAN_energies_along_it_eV": [0.95, 0.96, 1.22, 1.13, 1.12, 1.12, 0.98, 0.12, 0.0], "is_the_highest": true}, {"hop": 2, "between": ["B", "B"], "largest_moves": "Ar by 0.8 Å", "r2SCAN_energies_along_it_eV": [0.95, 0.98, 1.0, 1.0, 0.98, 0.95]}, {"hop": 3, "between": ["A", "A"], "largest_moves": "Ar by 0.6 Å", "r2SCAN_energies_along_it_eV": [0.0, 0.0, 0.03, 0.01, 0.0]}], "a_sequence_of_hops_that_repeats": [1, 2, 1, 3, 3], "at_the_highest_saddle": "Nearest to the guest are 2 O at 2.17 to 2.18 Å, 2 Al at 2.34 to 2.36 Å, 4 O at 2.42 to 2.51 Å and 3 Al at 2.58 to 2.62 Å."}, "r2SCAN_as_relaxed_by_sites_in_the_supercell_eV": {"80": 1.13, "270": 1.22}, "structures": {"about": "The cells are the host's r²SCAN ones. The atoms are those within 4.5 Å of the guest, in Å from it, as r²SCAN relaxed them. The saddle needn't lie beside the lowest form.", "space_group": "R-3c (167)", "conventional_cell_ang": [[4.759, 0.0, 0.0], [-2.379, 4.121, 0.0], [0.0, 0.0, 12.995]], "supercell_ang": [[-7.138, -12.364, 0.0], [-7.138, 12.364, 0.0], [0.0, -8.242, -12.995]], "lowest_form": ["Ar 0.00 0.00 0.00", "Al -0.53 -0.34 -2.01", "O 0.62 1.84 -1.01", "O 1.44 -0.17 1.67", "O 0.42 -1.84 -1.23", "O -1.33 1.34 1.40", "Al -0.39 -0.14 2.32", "O -2.17 -0.27 -0.98", "O -1.17 -1.65 1.38", "Al 2.10 1.41 -0.07", "Al 2.11 -1.50 0.58", "O 2.64 -0.23 -0.81", "Al -0.34 2.74 0.41", "Al -0.39 -2.95 -0.07", "Al -2.78 1.26 -0.03", "O 1.29 2.50 1.32", "Al -2.79 -1.52 0.45", "O 1.03 -0.15 -3.06", "O -1.81 2.61 -0.87", "O 1.07 -2.86 1.27", "Al 1.96 -1.56 -2.20", "O -1.11 1.11 -3.06", "Al -0.36 2.65 -2.25", "O -2.08 -2.78 -0.87", "Al 2.03 1.24 2.68", "O -3.48 -0.01 1.28", "O -1.25 -1.44 -3.20", "O 0.35 1.14 3.53", "O 0.30 -1.42 3.56", "Al -0.40 -2.88 2.63", "O 3.49 1.28 1.29", "Al -2.87 -1.54 -2.22", "O -1.85 -0.11 3.51", "O 2.73 -2.75 -0.85", "Al -2.76 1.28 2.63", "O 3.01 2.72 -0.87", "O 0.33 4.09 -0.89", "O 3.73 -1.60 1.33", "O 1.27 2.80 -3.13", "O -1.11 -4.15 1.29", "O -1.11 4.15 1.30"], "highest_saddle": ["Ar 0.00 0.00 0.00", "O -1.34 0.00 -1.71", "O 1.26 0.00 1.78", "Al 0.09 -1.44 -1.84", "Al -2.35 0.03 -0.16", "O 1.77 1.37 -0.93", "O -1.49 -1.30 1.50", "O -1.50 1.31 1.50", "O 1.88 -1.47 -0.78", "Al 0.16 1.47 -2.12", "Al 0.19 1.41 2.18", "Al 2.61 0.09 0.04", "Al 0.21 -1.44 2.35", "O -0.59 2.66 -0.91", "O -0.75 -2.72 -0.79", "O 0.87 -0.12 -2.96", "O 0.93 -2.83 1.41", "O 0.97 2.86 1.47", "O -3.02 -1.56 -0.74", "Al -2.26 0.01 2.67", "Al -2.20 -2.73 0.57", "O -0.51 0.03 3.53", "O -3.19 1.48 -0.78", "Al 2.59 -2.71 0.55", "O -1.28 -1.68 -3.20", "O 3.34 -1.25 1.42", "O -1.44 1.72 -3.12", "O 3.34 1.29 1.41", "Al 2.67 -0.06 2.82", "O -3.66 0.02 1.35", "Al -2.20 2.82 -1.70", "Al 0.16 3.98 0.02", "Al -2.05 0.02 -3.46", "Al 0.19 -4.09 0.07", "O 0.95 -2.66 -2.97", "Al 2.59 2.76 -1.64", "Al -2.23 -2.81 -2.12", "Al -2.26 2.80 2.22", "O 1.13 2.79 -2.99", "O 1.78 1.51 3.59", "O 1.67 -1.41 3.69", "Al 2.58 -2.72 -2.08", "O 4.26 0.13 -0.77", "O -0.60 2.67 3.49", "Al 2.66 2.79 2.23", "O 1.84 -3.99 -0.76", "O -0.52 -2.62 3.61"]}, "notes_on_the_results": {"doubts": ["The lowest form's or the saddle's largest moves, in the smaller cell and then in HSE06, add up to over 0.8 Å, so HSE06's value is less sure."]}, "warnings_in_any_run_including_those_set_aside": {"cutoff_below_recommended": "The cutoff of 420 eV is below the recommended 510 eV.", "neb_end_point": "The last end point is at least 1.065 eV higher than another geometry on the same side of the energy maximum, so the barrier from this end point is underestimated.", "lost_moment": "An atom or the cell lost its initial magnetic moment."}, "run_times": ["a first look at one charge, with several r²SCAN relaxations side by side, in our DFT code (81 atoms): 90 s on 16 vCPUs (AMD EPYC).", "a stretch of the search, which is many r²SCAN relaxations and elastic bands, in our DFT code, 3 runs (81 to 271 atoms): 395 to 2,176 s each on 16 vCPUs (AMD EPYC).", "r²SCAN single point, in our DFT code, 2 runs (81 atoms): 12 to 15 s each on 16 vCPUs (AMD EPYC).", "r²SCAN single point, at the higher cutoff and on the finer mesh, in our DFT code, 2 runs (271 atoms): 39 to 41 s each on 16 vCPUs (AMD EPYC).", "relaxations in r²SCAN and then in HSE06, in our DFT code (81 atoms): 58 s on 16 vCPUs (AMD EPYC).", "elastic bands in r²SCAN and then in HSE06, with their ends' relaxations, in our DFT code (81 atoms): 265 s on 16 vCPUs (AMD EPYC).", "HSE06 single point, in our DFT code (81 atoms): 34 s on 16 vCPUs (AMD EPYC).", "r²SCAN single points that test a closed shell against spin-polarised states, in our DFT code, 3 runs (81 to 271 atoms): 41 to 121 s each on 16 vCPUs (AMD EPYC)."]}